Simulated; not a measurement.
{"title": "Oxidant's insertion, on α-cristobalite SiO₂(101) with 4.9 single silanols per nm²: first Si(OEt)₄ binds at O–H and loses OEt as EtOH; and in this step O₃ enters a C–H bond of the grafted group's OEt", "sort": "oxidant's insertion", "process": "Steps of this sort occur in a co-reactant's half-cycle of atomic layer deposition. These molecules and this surface are one of many combinations that were calculated for comparison, and need not be a working process.", "equation": "O–Si(OEt)₃* + O₃ → O–Si(OEt)₂(OCHMe–OOOH)*", "notation": "A star marks what is bound to the surface. The atoms before a grafted atom count the surface's hydrogens that its ligands have taken, and it may be bonded to more. OEt is ethoxo.", "surface": "α-cristobalite SiO₂(101) with 4.9 single silanols per nm², carrying the product of O–H* + Si(OEt)₄ → O–Si(OEt)₃* + EtOH. Its Si atom is bonded to one O of the face's own", "molecules": ["Si(OEt)₄, tetraethoxysilane (TEOS)", "O₃, ozone"], "method": {"slab": "The slab was cut from the bulk crystal, with two sheets of tetrahedra. Its lowest layers are held at the bulk's places, and their cut bonds are capped with H. Its top was annealed with the learned potential PET-MAD-S 1.6, and r²SCAN+rVV10 then chose among several forms. The cell has r²SCAN+rVV10's own lattice constants. For this record DFT relaxed all but the 40 held atoms of the slab's 136 (Si₃₃C₆H₃₀O₆₇), in a periodic cell of 12.86 by 12.86 Å at 99° (1.63 nm²) that is 27.5 Å high.", "dft": "Plane-wave PAW DFT in our DFT code, with a cutoff of 540 eV (around which the plane waves fade out), the Γ point alone, Gaussian smearing of 0.01 eV and a dipole correction. Each gas is one molecule in a box, at the same cutoff. Structures were converged on r²SCAN+rVV10's own forces, to 0.03 eV/Å unless a doubt says otherwise, by our optimiser, in which a learned potential only chooses the next point. Each energy is then a single point with a search for lower electronic states, magnetic ones included. The values in HSE06-D3(BJ), rev-vdW-DF2 and RPBE are such single points on r²SCAN+rVV10's structures, and not those methods' own minima or saddles. RPBE has no dispersion term, so can put a state that dispersion binds, as it does a large adsorbed molecule, far too high. The values on a finer k-mesh are single points on the same structures. VASP 6.6.1 repeated r²SCAN+rVV10's single points, with its own PAW datasets and a cutoff of 600 eV.", "search": "Paths were searched with the potential PET-MAD (PET-MAD-S 1.6, learned from r²SCAN without spin), with D3(BJ) added. From 6 choices of reacting atoms it relaxed 224 poses with the bonds half made, tried to climb from 32 of them to saddles, and drove the bonds from 20 other starts, and found 15 paths, repeats included. A second learned potential made 165 further searches for saddles and relaxed 200 poses of the adsorbed gas. 8 of the lowest paths were then tried in DFT. The record gives one that runs downhill from the gas if there is one, and otherwise the lowest, preferring those without side reactions. Each saddle has a negative curvature in DFT, and was followed down on both sides. A lower path, or another reaction altogether, may exist. Any barrier between the gas and the path's start wasn't searched for in DFT.", "clusters": "A value “on a cluster” is the slab's in HSE06-D3(BJ), plus the named method's less HSE06-D3(BJ)'s on C2H6O4, which is cut from each structure around the reacting atoms, with H on its 1 cut bonds. A gas is its own cluster. Those runs are our DFT code's, all-electron and scalar-relativistic, with the functionals in x2c-TZVPPall with added diffuse functions, and with no counterpoise correction. CCSD(T) is on restricted Hartree–Fock orbitals, with a frozen core and frozen natural orbitals, in x2c-TZVPPall, and MP2 adds the step to x2c-QZVPPall with diffuse functions, without extrapolating. Whatever the cluster leaves out, such as most of a molecule's binding by dispersion, stays the hybrid's.", "zero_point_terms": "They are harmonic, from the vibrations of 11 atoms at and around the reacting bonds, with all the others held. Each is for r²SCAN+rVV10's own states, and needn't suit a method whose value is between others."}, "known_errors": ["This sort of step hasn't been checked against measurements. Where 17 of our saddles' energies from the gas were set against experiments, mostly for small molecules on silicon and metals, r²SCAN+rVV10 was off by 0.38 eV on average (70% of their mean size), and too low in 16. On the same structures the error was 0.30 eV (55%) in rev-vdW-DF2, 0.28 eV (51%) in RPBE.", "In 97 random steps of this kind, searched with one potential, a second search with twice the tries found a path more than 0.1 eV lower, or one with no barrier, in 16, where barriers averaged 0.9 eV. Three slower ones hadn't ended, and neither search can find a mechanism that wasn't among its routes.", "On our structures, mostly of non-metals, VASP's single points repeated 133 of r²SCAN+rVV10's barriers to 0.008 eV on average (1% of their mean size), and 159 reaction energies to 0.012 eV (1%). A finer k-mesh moved such values by under 0.01 eV on average (under 1%), and by 0.17 eV at most.", "Energies are electronic ones, extrapolated to no smearing, with no zero-point, thermal or entropy terms and no spin–orbit coupling. They hold for this slab and coverage, and the slab's size wasn't varied for this case."], "doubts": ["Ozone is partly a diradical, which one determinant describes poorly, so its barriers are less sure than the others'."], "reacting_bonds": {"site_and_mechanism": "at a CH₂ bonded to one C and one O", "bonds_to_form": ["C114–O137", "H120–O139"], "bonds_to_break": ["C114–H120"]}, "outcome": "One saddle was found on the path.", "values": [{"quantity": "barrier", "definition": "The energy of the saddle less that of the adsorbed complex. The path itself starts 0.08 eV above the latter, and no barrier between those two was calculated.", "eV": {"r²SCAN+rVV10": 0.48, "CCSD(T) on a cluster": null, "HSE06-D3(BJ)": 0.66, "rev-vdW-DF2": 0.56, "RPBE": 0.54, "ωB97M-V on a cluster": null, "r²SCAN+rVV10 on a finer k-mesh": 0.48, "r²SCAN+rVV10 in VASP": 0.46}, "agreement": "The slab's 3 methods with dispersion span 0.18 eV, or 38% of r²SCAN+rVV10's value.", "zero_point_term_to_add_eV": {"r²SCAN+rVV10": -0.16}}, {"quantity": "saddle's energy from the gas", "definition": "The energy of the saddle less that of the reactants apart. It's negative where the saddle lies below the gas's level.", "eV": {"r²SCAN+rVV10": 0.13, "CCSD(T) on a cluster": null, "HSE06-D3(BJ)": 0.42, "rev-vdW-DF2": 0.28, "RPBE": 0.67, "ωB97M-V on a cluster": null, "r²SCAN+rVV10 on a finer k-mesh": 0.13, "r²SCAN+rVV10 in VASP": 0.11}, "agreement": "The slab's 3 methods with dispersion agree on the sign, and span 0.29 eV, or 223% of r²SCAN+rVV10's value. RPBE, without dispersion, has the same sign as r²SCAN+rVV10.", "zero_point_term_to_add_eV": {"r²SCAN+rVV10": -0.14}}, {"quantity": "reverse barrier", "definition": "The energy of the saddle less that of the path's end.", "eV": {"r²SCAN+rVV10": 2.72, "CCSD(T) on a cluster": null, "HSE06-D3(BJ)": 2.96, "rev-vdW-DF2": 2.53, "RPBE": 2.28, "ωB97M-V on a cluster": null, "r²SCAN+rVV10 on a finer k-mesh": 2.72, "r²SCAN+rVV10 in VASP": 2.73}, "agreement": "The slab's 3 methods with dispersion span 0.43 eV, or 16% of r²SCAN+rVV10's value.", "zero_point_term_to_add_eV": {"r²SCAN+rVV10": -0.27}}, {"quantity": "largest rise", "definition": "Each method's own largest rise from one state to a later one, between the reactants and the products, among the states that it calculated. In r²SCAN+rVV10 it's from the adsorbed complex to the saddle.", "eV": {"r²SCAN+rVV10": 0.48, "CCSD(T) on a cluster": null, "HSE06-D3(BJ)": 0.66, "rev-vdW-DF2": 0.56, "RPBE": 0.67, "ωB97M-V on a cluster": null, "r²SCAN+rVV10 on a finer k-mesh": 0.48, "r²SCAN+rVV10 in VASP": 0.46}, "agreement": "The slab's 3 methods with dispersion span 0.18 eV, or 38% of r²SCAN+rVV10's value.", "zero_point_term_to_add_eV": {"r²SCAN+rVV10": -0.16}}, {"quantity": "adsorption energy", "definition": "The energy of the adsorbed complex less that of the reactants apart. It's negative where the gas binds, before it reacts. Only places near the reacting sites were searched.", "eV": {"r²SCAN+rVV10": -0.35, "CCSD(T) on a cluster": null, "HSE06-D3(BJ)": -0.24, "rev-vdW-DF2": -0.28, "RPBE": 0.14, "ωB97M-V on a cluster": null, "r²SCAN+rVV10 on a finer k-mesh": -0.35, "r²SCAN+rVV10 in VASP": -0.35}, "agreement": "The slab's 3 methods with dispersion agree on the sign, and span 0.11 eV, or 31% of r²SCAN+rVV10's value. RPBE, without dispersion, has the opposite sign to r²SCAN+rVV10.", "zero_point_term_to_add_eV": {"r²SCAN+rVV10": 0.02}}, {"quantity": "reaction energy", "definition": "The energy of the path's end less that of the reactants apart. It's negative where the step releases energy. The product is the minimum in which this path ends, and may not be the lowest.", "eV": {"r²SCAN+rVV10": -2.59, "CCSD(T) on a cluster": null, "HSE06-D3(BJ)": -2.54, "rev-vdW-DF2": -2.25, "RPBE": -1.61, "ωB97M-V on a cluster": null, "r²SCAN+rVV10 on a finer k-mesh": -2.59, "r²SCAN+rVV10 in VASP": -2.62}, "agreement": "The slab's 3 methods with dispersion agree on the sign, and span 0.34 eV, or 13% of r²SCAN+rVV10's value. RPBE, without dispersion, has the same sign as r²SCAN+rVV10.", "zero_point_term_to_add_eV": {"r²SCAN+rVV10": 0.13}}, {"quantity": "reaction energy to the lowest product found", "definition": "The same equation's energy, to the lowest product of a separate search over sites and conformers, which a learned potential proposed and DFT relaxed. No path to that product was calculated. This case's series take this value. Its route or site, before it relaxed: at a CH₂ bonded to one C and one O. In it C114 is bonded to H119, O137, O115 and C113; H120 is bonded to O139; O137 is bonded to C114 and O138; O139 is bonded to H120 and O138.", "eV": {"r²SCAN+rVV10": -2.74, "HSE06-D3(BJ)": -2.65, "rev-vdW-DF2": -2.4, "RPBE": -1.74, "r²SCAN+rVV10 on a finer k-mesh": -2.74, "r²SCAN+rVV10 in VASP": -2.77}, "agreement": "The slab's 3 methods with dispersion agree on the sign, and span 0.34 eV, or 12% of r²SCAN+rVV10's value. RPBE, without dispersion, has the same sign as r²SCAN+rVV10."}], "rate_constants": {"about": "log₁₀ of rates in s⁻¹ over one saddle at one site, by harmonic transition-state theory. Each takes its method's energies, and r²SCAN+rVV10's quantum vibrations of the atoms that the zero-point terms cover, with those under 50 cm⁻¹ raised to that. The spread is that of the methods with dispersion. It isn't the whole error, since tunnelling, other paths, anharmonic motion and the other atoms' entropy are left out. None is given where a barrier is too low for the theory, or from a molecule that the method binds by under 3kT. They haven't been checked against measurements, and aren't rates of growth or etching.", "tables": [{"of": "From the gas over the saddle. It's for a free site and an ideal gas at 1 Torr, and holds while adsorbed molecules mostly desorb again. None is given where they would mostly fill the site.", "rates": [{"celsius": 100, "log10_per_second": {"r²SCAN+rVV10": 1.8, "HSE06-D3(BJ)": -2.1, "rev-vdW-DF2": -0.2, "RPBE": -5.5}, "spread_in_decades": 3.9}, {"celsius": 200, "log10_per_second": {"r²SCAN+rVV10": 1.9, "HSE06-D3(BJ)": -1.1, "rev-vdW-DF2": 0.3, "RPBE": -3.9}, "spread_in_decades": 3.0}, {"celsius": 300, "log10_per_second": {"r²SCAN+rVV10": 2.0, "HSE06-D3(BJ)": -0.5, "rev-vdW-DF2": 0.7, "RPBE": -2.7}, "spread_in_decades": 2.5}, {"celsius": 400, "log10_per_second": {"r²SCAN+rVV10": 2.2, "HSE06-D3(BJ)": 0.0, "rev-vdW-DF2": 1.1, "RPBE": -1.9}, "spread_in_decades": 2.2}]}, {"of": "From the adsorbed complex over the saddle. The molecule can desorb instead, so this doesn't rank gases by how readily they react.", "rates": [{"celsius": 100, "log10_per_second": {"r²SCAN+rVV10": 7.3, "HSE06-D3(BJ)": 4.9, "rev-vdW-DF2": 6.2, "RPBE": null}, "spread_in_decades": 2.4}, {"celsius": 200, "log10_per_second": {"r²SCAN+rVV10": 8.3, "HSE06-D3(BJ)": 6.3, "rev-vdW-DF2": 7.4, "RPBE": null}, "spread_in_decades": 2.0}, {"celsius": 300, "log10_per_second": {"r²SCAN+rVV10": 8.9, "HSE06-D3(BJ)": 7.3, "rev-vdW-DF2": 8.2, "RPBE": null}, "spread_in_decades": 1.6}, {"celsius": 400, "log10_per_second": {"r²SCAN+rVV10": 9.3, "HSE06-D3(BJ)": 7.9, "rev-vdW-DF2": 8.7, "RPBE": null}, "spread_in_decades": 1.4}]}, {"of": "Backwards from the path's end over the saddle.", "rates": [{"celsius": 100, "log10_per_second": {"r²SCAN+rVV10": -19.2, "HSE06-D3(BJ)": -22.3, "rev-vdW-DF2": -16.5, "RPBE": -13.2}, "spread_in_decades": 5.8}, {"celsius": 200, "log10_per_second": {"r²SCAN+rVV10": -12.0, "HSE06-D3(BJ)": -14.5, "rev-vdW-DF2": -9.9, "RPBE": -7.2}, "spread_in_decades": 4.6}, {"celsius": 300, "log10_per_second": {"r²SCAN+rVV10": -7.3, "HSE06-D3(BJ)": -9.3, "rev-vdW-DF2": -5.5, "RPBE": -3.4}, "spread_in_decades": 3.8}, {"celsius": 400, "log10_per_second": {"r²SCAN+rVV10": -3.9, "HSE06-D3(BJ)": -5.7, "rev-vdW-DF2": -2.5, "RPBE": -0.6}, "spread_in_decades": 3.2}]}]}, "notes": ["Where two minima follow each other on the path, the saddle between them wasn't located. They can differ in conformation or in bonding.", "CCSD(T) on a cluster gave no energy for the arriving gas, the saddle and the adsorbed complex. A closed shell or a doublet on the cluster can't stand for the slab's spin.", "ωB97M-V on a cluster gave no energy for the arriving gas, the saddle and the adsorbed complex. A closed shell or a doublet on the cluster can't stand for the slab's spin."], "states": {"about": "All of these are r²SCAN+rVV10's, unless a key names another method. An atom's number is its place in the cell, and a bonded neighbour is any atom within about 1.3 times the sum of the covalent radii, which at a saddle can be a mere contact. Energies count from the surface before the step, with any arriving gas far away. An imaginary wavenumber is from DFT's curvature along a direction that the optimiser's model gave, so its size is a lower limit. Atoms' moments are Hirshfeld's. A slab's gap and edges are those of the whole thin slab at its k-points, surface states and underside included, so they aren't the material's own. Where a molecule has no bound empty level, its LUMO is a state of its box. The dipole is the whole cell's, and is positive where its positive end is on top.", "in_order": [{"state": "the surface before the step", "is": "a minimum", "lengths_Å": {"C114–H120": 1.09}, "bonded_neighbours_Å": {"C114": "H119 1.09, H120 1.09, O115 1.44, C113 1.51", "H120": "C114 1.09"}, "bader_charges_e": {"C114": 0.55, "H120": 0.01}, "gap_eV": {"r²SCAN+rVV10": 6.05, "HSE06-D3(BJ)": 7.08}, "band_edges_from_the_vacuum_eV": {"r²SCAN+rVV10": {"highest_filled": -7.14, "lowest_empty": -1.09}, "HSE06-D3(BJ)": {"highest_filled": -7.99, "lowest_empty": -0.9}}, "dipole_e_Å": 0.33}, {"state": "the arriving gas", "is": "a molecule of O₃", "bonded_neighbours_Å": {"O137": "O138 1.27", "O139": "O138 1.27"}, "bader_charges_e": {"O137": -0.1, "O139": -0.1}, "moments_muB": {"molecule": 0.0, "O137": 0.34, "O139": -0.34}, "homo_lumo_gap_eV": {"r²SCAN+rVV10": 2.37, "HSE06-D3(BJ)": 4.42}}, {"state": "the adsorbed complex", "is": "a minimum off the path, the lowest that was found with the gas whole, which may lie at another site", "energy_eV": -0.35, "lengths_Å": {"O139–H111": 2.04, "O138–Si82": 3.41}, "bonded_neighbours_Å": {"Si82": "O105 1.62, O58 1.62, O80 1.62, O86 1.62", "H111": "O107 0.97", "O138": "O137 1.26, O139 1.28", "O139": "O138 1.28"}, "bader_charges_e": {"Si82": 3.35, "H111": 0.63, "O138": 0.21, "O139": -0.15, "sum over the atoms from the gas": -0.01}, "moments_muB": {"cell": 0.0, "O137": 0.31, "O139": -0.31}, "gap_eV": {"r²SCAN+rVV10": 1.14, "HSE06-D3(BJ)": 2.93}, "dipole_e_Å": 0.33}, {"state": "the path's start", "is": "a minimum", "energy_eV": -0.26, "lengths_Å": {"C114–O137": 3.78, "H120–O139": 3.03, "C114–H120": 1.1}}, {"state": "the saddle", "is": "a saddle", "energy_eV": 0.13, "lengths_Å": {"C114–O137": 3.8, "H120–O139": 1.29, "C114–H120": 1.28}, "angles_deg": {"H120–C114–O137": 33, "C114–H120–O139": 169}, "imaginary_wavenumber_per_cm": 1011, "bonded_neighbours_Å": {"C114": "H119 1.09, H120 1.28, O115 1.37, C113 1.50", "H120": "C114 1.28", "O137": "O138 1.26", "O139": "O138 1.42"}, "bader_charges_e": {"C114": 0.51, "H120": 0.32, "O137": -0.14, "O139": -0.41, "sum over the atoms from the gas": -0.44}, "moments_muB": {"cell": 0.0, "O137": 0.53, "O139": -0.28, "O138": 0.27, "C114": -0.26}, "gap_eV": {"r²SCAN+rVV10": 1.7, "HSE06-D3(BJ)": 2.81}, "dipole_e_Å": 0.57}, {"state": "intermediate 1", "is": "a minimum", "energy_eV": -0.2, "lengths_Å": {"C114–O137": 4.17, "H120–O139": 0.99, "C114–H120": 2.06}}, {"state": "the path's end", "is": "a minimum", "energy_eV": -2.59, "lengths_Å": {"C114–O137": 1.41, "H120–O139": 0.98, "C114–H120": 3.19}, "bonded_neighbours_Å": {"C114": "H119 1.09, O137 1.41, O115 1.41, C113 1.51", "H120": "O139 0.98", "O137": "C114 1.41, O138 1.47", "O139": "H120 0.98, O138 1.41"}, "bader_charges_e": {"C114": 1.05, "H120": 0.6, "O137": -0.58, "O139": -0.57, "sum over the atoms from the gas": -1.21}, "gap_eV": {"r²SCAN+rVV10": 5.3, "HSE06-D3(BJ)": 7.05}, "dipole_e_Å": 0.48}]}, "structures": {"about": "Positions in Å of the reacting groups and the atoms that hold them, with the vacuum along +z. The slab is periodic in its plane, so two bonded atoms may be printed a cell apart. The minima and saddles are r²SCAN+rVV10's.", "the path's start": "C113 -1.02 9.20 15.62; C114 -0.83 10.66 15.96; O115 0.52 10.94 16.33; H119 -1.44 10.94 16.83; H120 -1.13 11.29 15.12; O137 -4.16 11.73 14.51; O138 -4.17 11.94 15.75; O139 -3.46 12.91 16.18", "the saddle": "C113 -1.09 9.48 15.59; C114 -0.68 10.63 16.46; O115 0.65 10.99 16.46; H119 -1.03 10.58 17.50; H120 -1.37 11.66 16.11; O137 -3.84 11.95 14.80; O138 -3.45 12.28 15.96; O139 -2.09 12.72 15.99", "the path's end": "C113 -1.03 9.04 15.46; C114 -0.79 10.29 16.28; O115 0.59 10.60 16.40; H119 -1.15 10.18 17.31; H120 0.09 13.34 16.00; O137 -1.51 11.32 15.65; O138 -1.50 12.45 16.58; O139 -0.86 13.52 15.92"}, "run_times": ["search for the lowest product with the learned potential PET-MAD and D3(BJ), 2 runs (139 to 145 atoms): 712 to 1,078 s each on 16 vCPUs (AMD EPYC).", "first guesses at the step's saddles with the learned potential PET-MAD and D3(BJ), 2 runs (139 to 145 atoms): 414 to 805 s each on 16 vCPUs (AMD EPYC).", "relaxations with a learned potential, and not DFT, 3 runs (136 to 139 atoms): 45 to 67 s each on one shared H100.", "checks of the proposed structures with the learned potential PET-MAD and D3(BJ), 3 runs (139 to 145 atoms): 36 to 319 s each on 8 vCPUs (AMD EPYC, Intel Xeon).", "r²SCAN+rVV10 relaxation in our DFT code, with the learned potential PET-MAD choosing the steps, 15 runs (112 to 139 atoms): 32 to 1,472 s each on 16 vCPUs (AMD EPYC, Intel Xeon).", "r²SCAN+rVV10 single point in our DFT code, with a search for lower electronic states, 21 runs (112 to 139 atoms): 43 to 628 s each on 16 vCPUs (AMD EPYC, AMD EPYC 9755, Intel Xeon).", "r²SCAN+rVV10 relaxation of a molecule in our DFT code, with the learned potential PET-MAD choosing the steps (33 atoms): 28 s on 16 vCPUs (AMD EPYC).", "r²SCAN+rVV10 single point of a molecule in our DFT code, with a search for lower electronic states (33 atoms): 28 s on 16 vCPUs (AMD EPYC).", "search for the step's paths with the learned potential PET-MAD and D3(BJ) (139 atoms): 4,528 s on 16 vCPUs (AMD EPYC).", "searches for saddles and their ends with a learned potential, and not DFT, 3 runs (139 atoms): 39 to 308 s each on one shared H100.", "r²SCAN+rVV10 relaxation of a molecule in our DFT code, with the learned potential PET-MAD choosing the steps, 2 runs (3 atoms): 18 to 55 s each on 8 vCPUs (AMD EPYC).", "r²SCAN+rVV10 single point of a molecule in our DFT code, with a search for lower electronic states, 3 runs (3 atoms): 31 to 57 s each on 8 vCPUs (AMD EPYC).", "r²SCAN+rVV10 search for saddles and their ends in our DFT code, with the learned potential PET-MAD choosing the steps (139 atoms): 4,167 s on 16 vCPUs (AMD EPYC).", "rev-vdW-DF2 single point in our DFT code, with a search for lower electronic states, 2 runs (136 to 139 atoms): 54 to 75 s each on 16 vCPUs (AMD EPYC, Intel Xeon).", "RPBE single point in our DFT code, with a search for lower electronic states, 2 runs (136 to 139 atoms): 31 to 44 s each on 16 vCPUs (AMD EPYC).", "HSE06-D3(BJ) single point in our DFT code, with a search for lower electronic states (139 atoms): 14 s on one H100.", "ωB97M-V single point in our DFT code, with a search for lower electronic states (139 atoms): 40 s on one H100.", "rev-vdW-DF2 single point of a molecule in our DFT code, with a search for lower electronic states (3 atoms): 19 s on 8 vCPUs (AMD EPYC).", "RPBE single point of a molecule in our DFT code, with a search for lower electronic states (3 atoms): 10 s on 8 vCPUs (AMD EPYC).", "HSE06-D3(BJ) single point of a molecule in our DFT code, with a search for lower electronic states (3 atoms): 12 s on 8 vCPUs (AMD EPYC).", "HSE06-D3(BJ) single point in our DFT code, with a search for lower electronic states (136 atoms): 17 s on one H200.", "rev-vdW-DF2 single points on 3 structures in our DFT code, with a search for lower electronic states (139 atoms): 277 s on 16 vCPUs (AMD EPYC).", "RPBE single points on 3 structures in our DFT code, with a search for lower electronic states (139 atoms): 339 s on 16 vCPUs (AMD EPYC).", "HSE06-D3(BJ) single points on 3 structures in our DFT code, with a search for lower electronic states (139 atoms): 63 s on one H100.", "r²SCAN+rVV10 single points on 3 structures in our DFT code, with a search for lower electronic states (139 atoms): 602 s on 16 vCPUs (AMD EPYC).", "r²SCAN+rVV10 force constants by finite differences in our DFT code, 4 runs (136 to 139 atoms): 410 to 2,085 s each on 16 vCPUs (AMD EPYC).", "r²SCAN+rVV10 force constants by finite differences in our DFT code (3 atoms): 103 s on 8 vCPUs (AMD EPYC).", "single points of a molecule or a capped cluster in HSE06-D3(BJ), ωB97M-V, r²SCAN+rVV10, in a triple-zeta basis, in our DFT code, 2 runs (9 to 12 atoms): 3 to 5 s each on 8 vCPUs (AMD EPYC 9755).", "CCSD(T) of a molecule or a capped cluster in a triple-zeta basis, with MP2 in a quadruple-zeta one, in our DFT code, 2 runs (9 to 12 atoms): 10 to 37 s each on 8 vCPUs (AMD EPYC 9755)."]}